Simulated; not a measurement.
{"material": "amorphous Ga₆₅In₂₇Zn₈ oxide", "family": "amorphous oxide semiconductors", "design": {"base": "Ga", "second": "Zn", "second_percent": 8, "third": "In", "third_percent": 27, "fourth": null, "fourth_percent": 0}, "nominal_atomic_percent": {"Ga": 26.42, "In": 10.98, "O": 59.35, "Zn": 3.25}, "method": "One cell of this glass, which learned potentials quenched from the melt and DFT then relaxed. One cell's values scatter about the glass's. Springs kept the hot anions from pairing. So fast a quench leaves more disorder than a real glass has, and the composition may really crystallise or unmix. VASP then calculated the cells in r²SCAN+rVV10 at one k-point, without spin. A cell counts as relaxed if no force is over 0.15 eV/Å. A learned potential proposes how the ions follow a strain or a field, and directions in which it slides are pinned. That can leave one cell's modulus a fifth too high. The moduli are Voigt's averages, an upper bound. Neighbours are counted within 1.32 times the cation's usual distance to its three nearest anions, and their means are over the cations. The mean bond length averages each kind of bond's median. The formation energy is from the elements' crystals and molecules, whose runs had their own cutoff and k-meshes, with no correction. The electrons' responses are plain r²SCAN's. The spectrum is of independent electrons on a finer mesh, with the empty bands raised by HSE06's shift. Tauc's line is fitted where α is 30,000 to 200,000 per cm, and no gap is given where it ends well below the cells' lowest transitions. The index is at 633 nm, from ε∞ in a finite field, with that spectrum's dispersion.", "check_against_measurements": {"summary": "Against measurements on dense films and bulk glasses of oxides and oxynitrides, this method's mean error, and its root-mean-square error in a change, were: density 1% low and 5% (45 cases); Young's modulus 18% low and 21% (29 cases); index 1% high and 3% (34 cases); dielectric constant κ 3% low and 37% (76 cases); Tauc gap 13% low and 23% (31 cases, and 1 with no value). Over amorphous materials of all sorts, they were 1% high and 2% for 50 bond lengths, and 1% high and 13% for 53 coordination numbers. No formation energy or thermal conductivity was compared.", "properties": {"density": {"bar": "met", "least_change_taken_as_resolved": "12%"}, "Young's modulus": {"bar": "missed, with an error in a change of 21% (23% among films), against a bar of 11% and 64% for predicting no change", "least_change_taken_as_resolved": "26%"}, "refractive index": {"bar": "missed, with an error in a change of 4.1% among films, against a bar of 3.5% and 19% for predicting no change", "least_change_taken_as_resolved": "7%"}, "dielectric constant κ": {"bar": "missed, with an error in a change of 37% (45% among films), against a bar of 15% and 90% for predicting no change", "least_change_taken_as_resolved": "57%"}, "mean bond length": {"bar": "missed, with an error in a change of 2.7% among films, against a bar of 2% and 22% for predicting no change", "least_change_taken_as_resolved": "4%"}, "mean coordination number": {"bar": "missed, with an error in a change of 13% (15% among films), against a bar of 10% and 69% for predicting no change", "least_change_taken_as_resolved": "17%"}}}, "atoms_in_the_cell": {"Ga": 27, "In": 11, "O": 61, "Zn": 4}, "density_g_per_cm3": 5.878, "youngs_modulus_gpa": 111.523, "mean_coordination": 4.952, "mean_bond_length_angstrom": 1.989, "formation_energy_ev_per_atom": -1.927, "bulk_modulus_gpa": 119.535, "shear_modulus_gpa": 41.474, "failures": [], "structure_from_the_learned_potential": {"cubic_cell_side_angstrom": 10.767, "positions_angstrom": {"Ga": [[0.776, 5.156, 7.825], [4.965, 1.655, 2.353], [2.059, 2.775, 10.032], [7.342, 3.213, 4.381], [5.367, 1.505, 5.94], [3.494, 9.317, 5.216], [0.445, 0.879, 7.92], [9.902, 10.303, 10.168], [2.977, 2.95, 7.175], [6.119, 7.168, 0.633], [8.268, 6.24, 4.102], [3.269, 10.512, 0.501], [4.062, 6.667, 3.295], [5.956, 7.85, 8.181], [4.039, 5.332, 9.023], [3.023, 7.46, 0.222], [7.464, 1.673, 0.997], [8.944, 3.178, 7.191], [2.423, 1.091, 4.731], [0.663, 6.555, 4.598], [7.407, 5.106, 9.235], [7.965, 0.521, 4.049], [6.477, 8.558, 5.195], [1.808, 8.717, 2.583], [8.419, 5.083, 1.57], [7.051, 9.918, 10.479], [3.112, 6.474, 6.219]], "In": [[0.007, 6.875, 10.438], [8.921, 8.921, 2.154], [9.139, 7.295, 7.024], [6.009, 5.254, 6.52], [1.321, 4.871, 1.825], [0.08, 9.98, 4.87], [2.039, 8.77, 8.404], [0.065, 3.125, 4.755], [8.116, 10.539, 7.261], [5.055, 2.373, 9.716], [10.025, 3.222, 10.41]], "O": [[10.142, 5.178, 0.794], [1.496, 6.936, 1.249], [4.386, 5.46, 5.198], [4.676, 2.226, 7.504], [4.48, 6.321, 10.622], [1.683, 10.276, 1.451], [3.565, 3.91, 10.147], [8.568, 3.751, 8.903], [1.209, 0.299, 6.249], [0.844, 4.194, 9.433], [4.67, 6.6, 7.671], [9.282, 9.17, 6.179], [10.585, 3.881, 6.686], [5.554, 2.914, 1.081], [8.445, 3.203, 0.976], [9.46, 1.396, 7.295], [5.764, 4.385, 8.729], [0.364, 9.87, 8.639], [6.524, 0.979, 10.218], [3.322, 4.931, 2.578], [4.051, 0.33, 5.43], [1.165, 2.923, 0.972], [4.749, 10.735, 1.605], [0.269, 8.183, 3.572], [0.785, 1.44, 3.85], [5.515, 2.868, 4.644], [8.364, 9.751, 9.126], [10.076, 8.703, 0.372], [2.202, 9.915, 4.075], [6.902, 8.766, 1.278], [9.663, 6.354, 5.263], [7.797, 4.628, 3.314], [7.114, 9.558, 3.835], [10.567, 1.264, 9.835], [6.851, 1.442, 2.798], [5.975, 8.448, 9.858], [7.036, 6.817, 5.335], [3.289, 1.361, 10.439], [3.566, 8.149, 1.998], [1.243, 6.396, 6.457], [8.884, 2.225, 4.478], [2.538, 7.043, 4.358], [1.979, 6.912, 9.389], [0.527, 4.87, 3.727], [5.596, 6.31, 2.253], [1.876, 2.026, 8.28], [9.488, 10.47, 3.411], [4.822, 8.36, 4.346], [7.362, 6.531, 7.99], [2.869, 4.771, 7.588], [2.465, 2.892, 5.434], [3.252, 9.112, 10.096], [7.042, 0.786, 5.781], [3.132, 8.401, 6.726], [6.375, 9.124, 6.941], [7.562, 3.923, 6.173], [7.374, 5.818, 0.151], [10.147, 6.336, 8.517], [3.327, 1.942, 3.1], [8.504, 0.06, 0.787], [8.63, 6.862, 2.443]], "Zn": [[4.742, 4.674, 1.234], [5.481, 9.289, 2.604], [1.5, 1.356, 2.068], [3.723, 3.775, 4.152]]}}, "structure_relaxed_by_dft": {"cubic_cell_side_angstrom": 10.738, "positions_angstrom": {"Ga": [[0.783, 5.144, 7.81], [4.944, 1.644, 2.309], [2.055, 2.762, 10.02], [7.316, 3.189, 4.368], [5.353, 1.505, 5.937], [3.482, 9.301, 5.184], [0.446, 0.853, 7.907], [9.879, 10.262, 10.161], [2.947, 2.929, 7.146], [6.126, 7.145, 0.639], [8.224, 6.211, 4.108], [3.265, 10.474, 0.484], [4.078, 6.637, 3.311], [5.931, 7.831, 8.162], [3.978, 5.345, 8.998], [3.05, 7.446, 0.221], [7.439, 1.682, 0.998], [8.931, 3.163, 7.17], [2.422, 1.087, 4.676], [0.632, 6.557, 4.586], [7.383, 5.084, 9.2], [7.953, 0.527, 4.047], [6.463, 8.539, 5.19], [1.8, 8.653, 2.565], [8.406, 5.072, 1.576], [7.027, 9.895, 10.465], [3.096, 6.482, 6.191]], "In": [[0.02, 6.852, 10.423], [8.915, 8.886, 2.178], [9.117, 7.298, 7.037], [5.967, 5.208, 6.491], [1.327, 4.855, 1.822], [0.076, 9.958, 4.857], [2.015, 8.703, 8.36], [0.073, 3.125, 4.743], [8.084, 10.516, 7.266], [5.05, 2.384, 9.668], [10.002, 3.202, 10.395]], "O": [[10.139, 5.165, 0.807], [1.511, 6.942, 1.255], [4.352, 5.479, 5.146], [4.643, 2.199, 7.502], [4.498, 6.299, 10.596], [1.667, 10.223, 1.423], [3.546, 3.916, 10.134], [8.546, 3.72, 8.892], [1.223, 0.282, 6.236], [0.843, 4.188, 9.425], [4.646, 6.578, 7.634], [9.247, 9.16, 6.16], [10.582, 3.871, 6.68], [5.562, 2.909, 1.049], [8.442, 3.198, 1.001], [9.444, 1.379, 7.28], [5.729, 4.374, 8.686], [0.349, 9.809, 8.622], [6.525, 0.985, 10.154], [3.316, 4.924, 2.556], [4.059, 0.336, 5.374], [1.147, 2.904, 0.98], [4.772, 10.691, 1.566], [0.224, 8.168, 3.553], [0.77, 1.439, 3.826], [5.482, 2.927, 4.705], [8.347, 9.691, 9.111], [10.053, 8.663, 0.393], [2.188, 9.889, 4.037], [6.91, 8.734, 1.29], [9.618, 6.336, 5.278], [7.767, 4.604, 3.308], [7.099, 9.542, 3.826], [10.553, 1.247, 9.824], [6.818, 1.482, 2.827], [5.936, 8.434, 9.844], [6.977, 6.783, 5.331], [3.304, 1.366, 10.423], [3.601, 8.137, 1.982], [1.224, 6.443, 6.457], [8.877, 2.224, 4.481], [2.498, 7.065, 4.307], [2.027, 6.836, 9.35], [0.53, 4.868, 3.72], [5.611, 6.278, 2.261], [1.866, 2.008, 8.27], [9.477, 10.465, 3.391], [4.809, 8.326, 4.33], [7.342, 6.523, 7.974], [2.835, 4.754, 7.54], [2.438, 2.887, 5.401], [3.228, 9.085, 10.032], [7.034, 0.804, 5.782], [3.145, 8.394, 6.705], [6.348, 9.124, 6.934], [7.561, 3.928, 6.158], [7.369, 5.798, 0.146], [10.128, 6.326, 8.514], [3.317, 1.94, 3.069], [8.483, 0.071, 0.801], [8.62, 6.835, 2.45]], "Zn": [[4.739, 4.668, 1.212], [5.461, 9.236, 2.59], [1.423, 1.312, 2.033], [3.703, 3.763, 4.12]]}}, "run_times": ["melt and quench on the learned potential PET-MAD-S 1.6 (with VASP's single points, to correct its pressure), 6 runs (98 to 103 atoms): 2,005 to 4,052 s each on 16 vCPUs (AMD EPYC, Intel Xeon).", "r²SCAN+rVV10 relaxation in VASP, 6 runs (98 to 103 atoms): 736 to 8,163 s each on 16 vCPUs (AMD EPYC, Intel Xeon).", "r²SCAN response to a field in VASP, 4 runs (98 to 101 atoms): 1,833 to 2,871 s each on 16 vCPUs (AMD EPYC, Intel Xeon).", "r²SCAN+rVV10 force constants in VASP, 4 runs (98 to 101 atoms): 1,321 to 2,327 s each on 16 vCPUs (AMD EPYC, Intel Xeon).", "r²SCAN+rVV10 elastic constants in VASP, 6 runs (98 to 103 atoms): 2,467 to 4,554 s each on 16 vCPUs (AMD EPYC, Intel Xeon).", "HSE06 levels in VASP, 4 runs (98 to 101 atoms): 388 to 630 s each on 16 vCPUs (AMD EPYC, Intel Xeon).", "r²SCAN optical spectrum in VASP, 4 runs (98 to 101 atoms): 2,169 to 2,848 s each on 16 vCPUs (AMD EPYC)."]}